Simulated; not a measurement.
{"material": "Sc4Rh7Ge6", "space_group": "Im-3m (229)", "method": "Plane-wave PAW DFT in our DFT code, on a perfect, fully ordered crystal, which may really be disordered, or stable only at another pressure or temperature. The main method, r²SCAN, relaxed it at 0 K within its space group, and searched its primitive cell for a lower electronic or magnetic state. Its Fermi surface is in r²SCAN, PBEsol, LAK (the meta-GGA of Lebeda, Aschebrock and Kümmel), HSE06 and r²SCAN with spin–orbit coupling, all from that structure and any moments, with no further search. Spin–orbit coupling is left out unless it's named. The interpolated bands were cut into sheets at a row of energies, for a thermal mean at 295 K, and Chambers's formula was summed over the electrons' semiclassical orbits on them, without magnetic breakdown. Except in any section on phonons, the scattering isn't calculated. Every state is assumed to have either the same mean free path λ or the same relaxation time, whose size then cancels from the weak-field Hall coefficient. In r²SCAN, PBEsol, LAK, HSE06 and r²SCAN with spin–orbit coupling the sheets are the program's coarser ones, since the run with the usual ones failed. The Hall tensors for assumed scattering in r²SCAN, PBEsol, LAK, HSE06 and r²SCAN with spin–orbit coupling, at 295 K, and any bands' parts of them, come instead from further runs, in which our own code summed the weak-field limit of Chambers's formula over the sheets' triangles, with no orbits. Those sheets were cut at the usual accuracy, though in PBEsol and HSE06 without the program's optional refinement.", "definitions": "The Hall tensor R is that of E = (R B) × J, and is negative for electrons. Its mean is a third of its trace. The Hall density is 1/|eR|, from that mean, and counts the carriers only for a single round pocket. ρλ is the resistivity times an equal path, and its mean is that of the mean conductivity. The Hall mobility is the size of the mean R over the mean resistivity, so in an anisotropic metal it mixes directions. It's left out where the anisotropy is extreme, or puts it above the mobility for every choice of axes. The ballistic conductance is per area of the named plane. x lies along a, y in the plane of a and b, and z at right angles to both.", "tests": "Our tests, as shares of a Hall tensor's largest component (or of 0.5e-10 m³/C, if that is more), for assumed scattering: in the main method, finer meshes and sheets moved about 4,000 metals' tensors at 0 K by a median 0.3%, about one in 100 by over 10%, and the worst by 56%. Our own sum over the triangles stands in for the orbits where the usual sheets failed, where ρλ differs over tenfold between directions, or where the tensors at 0 and 295 K lie very far apart. In PBEsol, VASP with BoltzTraP2 repeated 131 cells of up to 8 atoms within a median 2.5% for equal paths and 5% for equal times, though a tenth were over about 20% off, and the worst 73%. The finer settings moved the mean transverse magnetoresistance at 100 T nm by a median 0.3% of itself and up to 20%, where it's over 0.001%. HSE06's k-mesh is twice as coarse as the others', and neither it nor the phonons' meshes were tested.", "lab_check": "Our Hall coefficients missed their lab check, which was fixed beforehand for equal paths. In 15 nonmagnetic compounds at room temperature, two of them silicides and none an aluminide, the main method's differed from the measured ones by a median 59%, with one sign wrong, and 5 of 14 elements' signs were wrong too. For equal times the compounds' differed by 57%, with no sign wrong. With the phonons' own scattering they differed by 39%, with no sign wrong, in the 14 that gave a value. Most of the measurements are of films or were read off figures, and three doubtful ones were left out. Other studies of three of our worst misses, which we looked for only afterwards, differ from those used by up to tenfold and lie nearer to ours, so these figures may overstate our errors up to twofold.", "series": ["Crystals in Im-3m with 6 Ge, 4 Sc and 1+6 X in the primitive cell: Hall coefficients"], "doubts": ["Some of these results are doubtful; see the notes after them."], "with_the_phonons'_scattering": "Its phonons weren't calculated, so its stability is unchecked too.", "Hall_coefficient_at_295_K_for_assumed_scattering_1e-10_m3_C": {"r²SCAN": {"equal_mean_free_paths": 4.57, "equal_relaxation_times": 0.896}, "PBEsol": {"equal_mean_free_paths": 5.01, "equal_relaxation_times": 1.25}, "LAK": {"equal_mean_free_paths": 4.61, "equal_relaxation_times": 1.37}, "HSE06": {"equal_mean_free_paths": 3.39, "equal_relaxation_times": 0.78}, "r²SCAN with spin–orbit coupling": {"equal_mean_free_paths": 4.36, "equal_relaxation_times": 0.716}}, "its_mean_for_equal_paths": {"sign": "All 5 methods with a value have it positive, though they share that assumption.", "range_across_methods_1e-10_m3_C": 1.62, "as_percent_of_their_mean_size": 37.0}, "from_that_mean": {"r²SCAN": {"sign": "as of holes", "Hall_density_1e22_per_cm3": 1.37, "Hall_density_per_atom": 0.215, "Hall_mobility_for_each_nm_of_path_cm2_V_s": 2.16}, "PBEsol": {"sign": "as of holes", "Hall_density_1e22_per_cm3": 1.25, "Hall_density_per_atom": 0.197, "Hall_mobility_for_each_nm_of_path_cm2_V_s": 2.48}, "LAK": {"sign": "as of holes", "Hall_density_1e22_per_cm3": 1.35, "Hall_density_per_atom": 0.213, "Hall_mobility_for_each_nm_of_path_cm2_V_s": 2.21}, "HSE06": {"sign": "as of holes", "Hall_density_1e22_per_cm3": 1.84, "Hall_density_per_atom": 0.29, "Hall_mobility_for_each_nm_of_path_cm2_V_s": 1.49}, "r²SCAN with spin–orbit coupling": {"sign": "as of holes", "Hall_density_1e22_per_cm3": 1.43, "Hall_density_per_atom": 0.226, "Hall_mobility_for_each_nm_of_path_cm2_V_s": 2.03}}, "by_band_in_r²SCAN_for_equal_paths": {"about": "The bands near the Fermi level, upwards in energy, but for those with next to no part. Two that a screw axis sticks together on a face of the zone count as one.", "bands": [{"percent_of_the_conductivity": 0.5, "part_of_the_mean_Hall_coefficient_1e-10_m3_C": 0.202}, {"percent_of_the_conductivity": 26.5, "part_of_the_mean_Hall_coefficient_1e-10_m3_C": 6.01}, {"percent_of_the_conductivity": 51.1, "part_of_the_mean_Hall_coefficient_1e-10_m3_C": 1.03}, {"percent_of_the_conductivity": 21.9, "part_of_the_mean_Hall_coefficient_1e-10_m3_C": -2.67}]}, "magnetoresistance": {"about": "The rise of the resistivity in a field, in % and to no finer than 0.001, for equal paths. It depends only on the field times the path. A mean is over fields and currents along x, y and z. These values have no lab check.", "transverse_mean": {"r²SCAN": {"100 T nm": 2.5, "1000 T nm": 53.0}, "PBEsol": {"100 T nm": 2.6, "1000 T nm": 55.0}, "LAK": {"100 T nm": 2.5, "1000 T nm": 53.0}, "HSE06": {"100 T nm": 2.1, "1000 T nm": 46.0}, "r²SCAN with spin–orbit coupling": {"100 T nm": 2.3, "1000 T nm": 53.0}}, "longitudinal_mean": {"r²SCAN": {"100 T nm": 1.3, "1000 T nm": 19.0}, "PBEsol": {"100 T nm": 1.4, "1000 T nm": 19.0}, "LAK": {"100 T nm": 1.3, "1000 T nm": 19.0}, "HSE06": {"100 T nm": 1.2, "1000 T nm": 19.0}, "r²SCAN with spin–orbit coupling": {"100 T nm": 1.2, "1000 T nm": 19.0}}}, "Fermi_surface": {"r²SCAN": {"rho_lambda_1e-16_ohm_m2": 21.1, "mean_speed_1e5_m_s": 3.56, "ballistic_conductance_1e15_S_m2": {"(001)": 0.341, "(110)": 0.357, "(111)": 0.36}}, "PBEsol": {"rho_lambda_1e-16_ohm_m2": 20.1, "mean_speed_1e5_m_s": 3.42, "ballistic_conductance_1e15_S_m2": {"(001)": 0.356, "(110)": 0.375, "(111)": 0.377}}, "LAK": {"rho_lambda_1e-16_ohm_m2": 20.9, "mean_speed_1e5_m_s": 3.66, "ballistic_conductance_1e15_S_m2": {"(001)": 0.345, "(110)": 0.36, "(111)": 0.364}}, "HSE06": {"rho_lambda_1e-16_ohm_m2": 22.8, "mean_speed_1e5_m_s": 4.26, "ballistic_conductance_1e15_S_m2": {"(001)": 0.317, "(110)": 0.33, "(111)": 0.334}}, "r²SCAN with spin–orbit coupling": {"rho_lambda_1e-16_ohm_m2": 21.4, "mean_speed_1e5_m_s": 3.5, "ballistic_conductance_1e15_S_m2": {"(001)": 0.337, "(110)": 0.352, "(111)": 0.355}}}, "at_0_K": {"Hall_coefficient_1e-10_m3_C": {"r²SCAN": {"equal_mean_free_paths": 4.54, "equal_relaxation_times": 0.85}}, "largest_change_of_a_component_with_finer_meshes_and_sheets_in_r²SCAN": {"equal_mean_free_paths": {"1e-10_m3_C": 0.006, "percent_of_the_largest_component": 0.1}, "equal_relaxation_times": {"1e-10_m3_C": 0.005, "percent_of_the_largest_component": 0.6}}}, "copper_calculated_likewise": {"Hall_coefficient_at_295_K_1e-10_m3_C": {"with_the_phonons'_scattering": {"r²SCAN": -0.399, "PBEsol": -0.389, "RPBE": -0.477}, "equal_mean_free_paths": {"r²SCAN": -0.357, "PBEsol": -0.358, "LAK": -0.35, "HSE06": -0.375}, "equal_relaxation_times": {"r²SCAN": -0.452, "PBEsol": -0.453, "LAK": -0.444, "HSE06": -0.472}}, "transverse_magnetoresistance_at_100_T_nm_percent": {"r²SCAN": 0.027, "PBEsol": 0.027, "LAK": 0.027, "HSE06": 0.028}}, "structure_in_r²SCAN": {"conventional_cell": {"lengths_A": [8.1227, 8.1227, 8.1227], "angles_deg": [90.0, 90.0, 90.0]}, "primitive_vectors_A": [[-4.0613, 4.0613, 4.0613], [4.0613, -4.0613, 4.0613], [4.0613, 4.0613, -4.0613]], "fractional_sites": [["Sc", 0.5, 0.5, 0.5], ["Sc", 0.0, 0.0, 0.5], ["Sc", 0.0, 0.5, 0.0], ["Sc", 0.5, 0.0, 0.0], ["Rh", 0.0, 0.0, 0.0], ["Rh", 0.5, 0.75, 0.25], ["Rh", 0.5, 0.25, 0.75], ["Rh", 0.25, 0.5, 0.75], ["Rh", 0.75, 0.5, 0.25], ["Rh", 0.75, 0.25, 0.5], ["Rh", 0.25, 0.75, 0.5], ["Ge", 0.0, 0.3152, 0.3152], ["Ge", 0.0, 0.6848, 0.6848], ["Ge", 0.3152, 0.0, 0.3152], ["Ge", 0.6848, 0.0, 0.6848], ["Ge", 0.3152, 0.3152, 0.0], ["Ge", 0.6848, 0.6848, 0.0]]}, "notes_on_the_results": {"doubts": ["In HSE06 the program warned of a possible lower state, with a gap or unpaired spins, though true metals can get that warning too. None was searched for."]}, "run_times": ["r²SCAN relaxation of the crystal, with a search for lower electronic states, in our DFT code (17 atoms): 109 s on 32 vCPUs (Intel Xeon).", "r²SCAN Fermi sheets at 295 K, with their orbits in a magnetic field, in our DFT code, in which at least one calculation stopped for want of memory: 200 s on 16 vCPUs (Intel Xeon).", "r²SCAN Fermi sheets at 295 K, with their orbits in a magnetic field, in our DFT code (17 atoms): 161 s on 16 vCPUs (AMD EPYC 9755).", "r²SCAN Fermi sheets at 0 K, with their orbits in a magnetic field, in our DFT code, 2 runs (17 atoms): 44 to 49 s each on 16 vCPUs (AMD EPYC, Intel Xeon).", "PBEsol Fermi sheets at 295 K, with their orbits in a magnetic field, in our DFT code, in which at least one calculation stopped for want of memory: 132 s on 16 vCPUs (Intel Xeon).", "PBEsol Fermi sheets at 295 K, with their orbits in a magnetic field, in our DFT code (17 atoms): 96 s on 16 vCPUs (AMD EPYC).", "LAK Fermi sheets at 295 K, with their orbits in a magnetic field, in our DFT code, in which at least one calculation stopped for want of memory: 90 s on 16 vCPUs (Intel Xeon).", "LAK Fermi sheets at 295 K, with their orbits in a magnetic field, in our DFT code (17 atoms): 78 s on 16 vCPUs (AMD EPYC).", "HSE06 Fermi sheets at 295 K, with their orbits in a magnetic field, in our DFT code, in which at least one calculation stopped for want of memory: 315 s on 16 vCPUs (Intel Xeon).", "HSE06 Fermi sheets at 295 K, with their orbits in a magnetic field, in our DFT code (17 atoms): 88 s on 16 vCPUs (Intel Xeon).", "r²SCAN with spin–orbit coupling Fermi sheets at 295 K, with their orbits in a magnetic field, in our DFT code, in which at least one calculation stopped for want of memory: 360 s on 16 vCPUs (AMD EPYC 9755).", "r²SCAN with spin–orbit coupling Fermi sheets at 295 K, with their orbits in a magnetic field, in our DFT code (17 atoms): 121 s on 16 vCPUs (AMD EPYC 9755).", "r²SCAN Fermi sheets at 295 K, for the sum over their triangles, in our DFT code, 2 runs (17 atoms): 121 to 227 s each on 16 vCPUs (AMD EPYC).", "PBEsol Fermi sheets at 295 K, for the sum over their triangles, in our DFT code, in which at least one calculation stopped for want of memory: 161 s on 16 vCPUs (AMD EPYC).", "PBEsol Fermi sheets at 295 K, for the sum over their triangles, in our DFT code (17 atoms): 167 s on 32 vCPUs (Intel Xeon).", "LAK Fermi sheets at 295 K, for the sum over their triangles, in our DFT code, 2 runs (17 atoms): 287 to 424 s each on 16 vCPUs (Intel Xeon).", "HSE06 Fermi sheets at 295 K, for the sum over their triangles, in our DFT code (17 atoms): 217 s on 16 vCPUs (Intel Xeon).", "r²SCAN with spin–orbit coupling Fermi sheets at 295 K, for the sum over their triangles, in our DFT code, 2 runs (17 atoms): 97 to 805 s each on 16 vCPUs (AMD EPYC, Intel Xeon)."]}